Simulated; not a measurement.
{"formula": "HfNbSnB", "space_group": "P-3m1", "property": "orbital make-up of the electronic states", "method": {"name": "r²SCAN, with Löwdin's projections of the states", "program": "our DFT code", "known_error": "In our tests on 61 crystals, our DFT code and VASP agreed within 0.05 eV on a centre and 1 point on a share nine times in ten, but another choice of orbitals often changes a share by 10 to 60% of itself, and typically moves a centre by 0.1 eV, or by 0.3 for an early metal's d and 0.7 for a metal's p."}, "notes": ["Our DFT code projects the states on free atoms' orbitals, made orthogonal by Löwdin's method, and our own script averages over energy, so counts and shares are approximate.", "A shell's centre is the mean energy of the middle 80% of its filled states, over all its element's atoms, and its marks are the means around their 10% and 90% points. Its count includes its share of the bonds, so a formally empty shell has one too.", "Energies are from the Fermi level, and states are counted down to −17 eV. A shell may have gaps between its marks, so its centre is a mean and needn't be a level. Weight in a distant band can pull a mark far out, and the centre too.", "Densities of states are of both spins, and are converged to about 5%, except beside narrow peaks and in dips. Those at the Fermi level are averaged over about 0.1 eV, so beside a steep edge they take in its tail.", "The rest of the states lies in shells that aren't named, such as most elements' outer s, or in no orbital, as between the atoms. Most metals' empty p shells aren't projected on, so their neighbours' counts and shares take in part of that weight.", "These states are calculated without spin–orbit coupling, which would split Hf 5d and Sn 5p.", "The remaining notes are on the crystal's structure and ground state.", "r²SCAN puts grey tin, the reference for Sn, about 0.1 eV per atom too far below white tin, the metal (against the real difference in Mehl et al., arXiv:2010.07168). So a metal's formation energy can be about 0.1 eV too high for each Sn atom, as our fit to measured intermetallics also finds, with a wide scatter. That changes its energy above the hull only where elemental Sn is a competing phase."], "values": {"filled_shells": {"Hf 5d": {"electrons_per_atom": 3.0, "centre_eV": -2.21, "lower_mark_eV": -6.3, "upper_mark_eV": -0.5}, "Nb 4d": {"electrons_per_atom": 4.2, "centre_eV": -2.54, "lower_mark_eV": -6.1, "upper_mark_eV": -0.5}, "Sn 5s": {"electrons_per_atom": 1.4, "centre_eV": -7.48, "lower_mark_eV": -9.9, "upper_mark_eV": -3.5}, "Sn 5p": {"electrons_per_atom": 2.7, "centre_eV": -2.95, "lower_mark_eV": -7.0, "upper_mark_eV": -1.1}, "B 2p": {"electrons_per_atom": 2.5, "centre_eV": -2.46, "lower_mark_eV": -4.4, "upper_mark_eV": -1.0}}, "states_at_the_fermi_level_per_eV_per_atom": 0.45, "mean_states_per_eV_per_atom_in_ranges_from_the_fermi_level": {"−1.5 to 0 eV": 0.54, "−0.3 to 0 eV": 0.5, "0 to 0.3 eV": 0.31, "0 to 1.5 eV": 0.41}, "shares_at_the_fermi_level_percent": {"Nb 4d": 57, "Hf 5d": 23, "Sn 5p": 11, "B 2p": 4, "Sn 5s": 1, "the rest": 3}, "states_at_the_fermi_level_per_eV_per_atom_of_its_element": {"Hf 5d": 0.42, "Nb 4d": 1.03, "Sn 5s": 0.025, "Sn 5p": 0.2, "B 2p": 0.074}}, "structure": {"cell": {"a": 3.361, "c": 14.295}, "sites": [["Hf", "2d", "1/3", "2/3", 0.089], ["Nb", "2d", "1/3", "2/3", 0.4163], ["Sn", "2d", "1/3", "2/3", 0.7428], ["B", "1a", 0, 0, 0], ["B", "1b", 0, 0, 0.5]], "relaxed_in": "r²SCAN", "starting_structure": "a calculated one from the Open Quantum Materials Database"}, "ground_state": {"method": "r²SCAN", "program": "our DFT code", "energy_above_hull_meV_per_atom": 79, "magnetic_order": "none"}, "notes_on_the_results": {"notes": ["Within 1.5 eV of the Fermi level the density of states, per eV and atom and averaged over about 0.1 eV, is highest (0.88) at the lower end of that range. Within 1.5 eV of the Fermi level it is lowest (0.29) at +0.15 eV."]}, "run_times": {"this_property": ["Our DFT code, r²SCAN single point with density of states (8 atoms, 432 k-points, 2,420-point k-mesh for the density of states): 17 s on 16 vCPUs (AMD EPYC)."]}}